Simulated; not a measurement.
{"formula": "MgGa2I8", "space_group": "C2/m", "property": "refractive index and optical absorption", "method": {"name": "r²SCAN with spin–orbit coupling, by independent particles, with the shift that would give HSE06's gap without the coupling, and without excitons, local fields or phonons", "program": "dft", "known_error": "In our tests it missed 15 measured gaps of compounds of Tl, Pb or Bi by 0.4 eV on average, mostly too low, and eight refractive indices were 4% too high."}, "notes": ["Each transition is smeared by 0.1 eV, which limits how well an onset is placed.", "Local fields would lower the index and the absorption most for light polarised perpendicular to its chains.", "The onsets share the error of HSE06's gap. In our tests on 31 oxides and halides of Zn, Cd, Ga, In, Ge, Sn or Sb, HSE06's gap was nearly always narrower than the measured one, by 0.55 eV on average.", "The remaining notes are on the crystal's structure and ground state.", "The gap of a halide in r²SCAN+rVV10 is typically 25 to 35% too narrow, by our tests.", "With spin–orbit coupling a gap in r²SCAN+rVV10 is usually too narrow, so it needn't be nearer the real one than the gap without."], "caution": "The crystal's structure or ground state is in some doubt; see the notes after the results.", "structure": {"cell": {"a": 14.522, "b": 8.681, "c": 6.84, "beta": 91.89}, "sites": [["Mg", "2a", 0, 0, 0], ["Ga", "4i", 0.1743, 0, 0.6172], ["I", "4i", 0.1755, 0, 0.2423], ["I", "4i", 0.3397, 0, 0.7384], ["I", "8j", 0.0831, 0.2309, 0.7559]], "relaxed_in": "r²SCAN+rVV10", "starting_structure": "a calculated one from the Open Quantum Materials Database"}, "values": {"refractive_index_at_long_wavelengths": 2.08, "electronic_permittivity": 4.34, "refractive_index_at_589_nm": 2.18, "refractive_index_at_589_nm_by_polarisation": {"along b": 2.11, "at 23° from a": 2.2, "at 21° from c": 2.24}, "birefringence_at_long_wavelengths": 0.1, "birefringence_at_589_nm": 0.124, "abbe_number": null, "onset_of_direct_absorption_at_1_per_μm_eV": 2.72, "onset_above_band_gap_eV": 0.22, "onset_of_direct_absorption_at_10_per_μm_eV": 3.7, "direct_absorption_at_589_nm_per_μm": 0, "efficiency_of_an_ideal_solar_cell_0.5_μm_thick_by_direct_absorption_percent": 7.5}, "ground_state": {"method": "r²SCAN+rVV10", "program": "dft", "energy_above_hull_meV_per_atom": 6, "magnetic_order": "none"}, "notes_on_the_results": {"notes": ["Every transition is moved up by 0.61 eV, which without the coupling would make the least direct gap 2.87 eV, as in HSE06. The coupling narrows r²SCAN's least direct gap by 0.22 eV, to 2.04 eV, which the shift makes 2.65 eV. It narrows r²SCAN's band gap by 0.27 eV, and the same change turns the 2.78 eV in HSE06 into 2.50 eV.", "The polarisations' onsets lie close together: their spread, from where one reaches 1 per μm to where all do, is 0.07 eV.", "Up to 10 eV, the mean ε₂, smoothed by 0.1 eV, has a peak of 6.9 at 8.3 eV.", "The mean index rises by 0.1057 from 656 to 486 nm, for an Abbe number of 11.2, which doesn't count, since the crystal absorbs at or near those wavelengths.", "Sunlight (AM1.5G) offers 6.2 mA/cm² above the band gap of 2.50 eV, of which a film 500 nm thick on a mirror, with no reflection at its front, absorbs 3.7 by direct transitions. With only the radiative loss of a perfect absorber with that gap, a film's efficiency would be 7.5%.", "Without the coupling, by the same functional and shift, absorption would reach 1 per μm at 2.98 eV, which is 0.20 eV above its band gap of 2.78 eV; the spread between polarisations would be 0.18 eV; the index at 589 nm would be 2.17; the Abbe number would be 14.5; a film's efficiency would be 4.7%.", "The remaining notes are on the crystal's structure and ground state.", "The crystal's relaxation moved far from the starting structure."]}, "run_times": {"this_property": ["r²SCAN single point, 2 runs (11 atoms): 12 s (24 k-points) and 18 s (90 k-points) on 4 vCPUs (Intel Xeon).", "r²SCAN single point with band energies (11 atoms, 24 k-points, bands at 67 k-points): 7 s on 16 vCPUs (AMD EPYC).", "r²SCAN single point with band energies, 2 runs (11 atoms, 24 k-points): 20 s (bands at 15 k-points) and 23 s (bands at 16 k-points) on 4 vCPUs (Intel Xeon).", "HSE06 single point with band energies (11 atoms, 36 k-points, bands at 6 k-points): 35 s on 16 vCPUs (Intel Xeon).", "r²SCAN+SOC single point with band energies (11 atoms, 24 k-points, with a search for the band edges over many further k-points): 25 s on 16 vCPUs (Intel Xeon).", "r²SCAN+SOC single point with independent-particle optics (11 atoms, 64 k-points, 512-point k-mesh for the optics, 318 bands): 4.5 min on 16 vCPUs (AMD EPYC).", "r²SCAN single point with independent-particle optics (11 atoms, 64 k-points, 512-point k-mesh for the optics, 159 bands): 55 s on 16 vCPUs (Intel Xeon).", "r²SCAN single point with independent-particle optics (11 atoms, 48 k-points, 159 bands, k·p interpolation between the k-points): 2.0 min on 4 vCPUs (Intel Xeon).", "Together these used 2.0 vCPU-hours."]}}